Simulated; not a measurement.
{"formula": "K2PoCl8", "space_group": "C2/m", "property": "orbital make-up of the electronic states", "method": {"name": "r²SCAN+rVV10, with Löwdin's projections of the states", "program": "our DFT code", "known_error": "In our tests on 61 crystals, our DFT code and VASP agreed within 0.05 eV on a centre and 1 point on a share nine times in ten, but another choice of orbitals often changes a share by 10 to 60% of itself, and typically moves a centre by 0.1 eV, or by 0.3 for an early metal's d and 0.7 for a metal's p."}, "notes": ["Our DFT code projects the states on free atoms' orbitals, made orthogonal by Löwdin's method, and our own script averages over energy, so counts and shares are approximate.", "A shell's centre is the mean energy of the middle 80% of its filled states, over all its element's atoms, and its marks are the means around their 10% and 90% points. Its count includes its share of the bonds, so a formally empty shell has one too.", "Energies are from the valence-band top, and states are counted down to −17 eV. A shell may have gaps between its marks, so its centre is a mean and needn't be a level. Weight in a distant band can pull a mark far out, and the centre too.", "The shares of the highest filled and the lowest empty state are means over any states that are degenerate with them. Those within 0.3 eV can differ, since a flatter band nearby can outweigh that state.", "The rest of the states lies in shells that aren't named, such as most elements' outer s, or in no orbital, as between the atoms. Most metals' empty p shells aren't projected on, so their neighbours' counts and shares take in part of that weight.", "These states are calculated without spin–orbit coupling, which would split Po 6p.", "The remaining notes are on the crystal's structure and ground state.", "Nearly all the compounds of Po from which the hull is built are copies of like elements' compounds, so a missing competing phase is likelier than usual.", "Without spin–orbit coupling, the gap in r²SCAN+rVV10 of a compound of Pb, Bi or Po can be far wider than the real one, as it is in PbTe and Bi₂Te₃.", "With spin–orbit coupling a gap in r²SCAN+rVV10 is usually too narrow, so it needn't be nearer the real one than the gap without."], "structure": {"cell": {"a": 11.398, "b": 9.023, "c": 7.794, "beta": 115.71}, "sites": [["K", "4i", 0.2623, 0, 0.6219], ["Po", "2a", 0, 0, 0], ["Cl", "4i", 0.2245, 0, 0.9861], ["Cl", "4i", 0.4224, 0, 0.3671], ["Cl", "8j", 0.085, 0.1983, 0.2711]], "relaxed_in": "r²SCAN+rVV10", "starting_structure": "a guess, made by putting other elements into another crystal's structure, with its cell estimated from like compounds, by learned potentials and a fit to DFT's volumes"}, "values": {"filled_shells": {"K 3p": {"electrons_per_atom": 6.0, "centre_eV": -11.53, "lower_mark_eV": -11.6, "upper_mark_eV": -11.4}, "Po 6p": {"electrons_per_atom": 2.4, "centre_eV": null, "lower_mark_eV": null, "upper_mark_eV": -3.6}, "Cl 3p": {"electrons_per_atom": 5.4, "centre_eV": -1.47, "lower_mark_eV": -3.9, "upper_mark_eV": -0.4}}, "shares_within_0.3_eV_of_the_valence_band_top_percent": {"Cl 3p": 95, "the rest": 5}, "shares_within_0.3_eV_of_the_conduction_band_bottom_percent": {"Cl 3p": 89, "Po 6p": 3, "the rest": 8}, "shares_of_the_highest_filled_state_percent": {"Cl 3p": 93, "the rest": 7}, "shares_of_the_lowest_empty_state_percent": {"Cl 3p": 85, "Po 6p": 6, "the rest": 9}}, "ground_state": {"method": "r²SCAN+rVV10", "program": "our DFT code", "energy_above_hull_meV_per_atom": 52, "magnetic_order": "none"}, "notes_on_the_results": {"notes": ["Part of Po 6p lies far down, among the s bands, which pull its lower mark down to −13.9 eV, and can pull its centre too, which comes out at −4.97 eV, so neither is given as a value.", "The highest energy at which K 3p holds most of the states is −11.45 eV, and the next band begins 0.25 eV above that."]}, "run_times": {"this_property": ["Our DFT code, r²SCAN+rVV10 single point with density of states (11 atoms, 4×4×4 k-mesh, 8×8×8 k-mesh for the density of states): 28 s on 16 vCPUs (Intel Xeon)."]}}